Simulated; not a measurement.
{"formula": "NiRu3P2", "space_group": "Pmc2_1", "property": "relaxed structure and formation energy", "method": {"name": "r²SCAN", "program": "dft", "known_error": "On compounds other than oxides and halides in our tests, it missed measured formation enthalpies by 0.06 eV per atom and volumes by 1.6% on average. Its competing phases and elements may have used any of our builds. Put on one zero, their energies agreed within 0.13 meV per atom in nine of ten, but about one magnetic run in fifty ended in another state."}, "notes": ["A learned potential took the relaxation's first steps, and DFT finished it. No distortion of lower symmetry was looked for, except any that an order of spins or orbitals brings, so the crystal may be unstable against one.", "The hull is built from a list of measured and predicted phases of these elements, in the same method. Most of those were relaxed by a learned potential and then loosely by DFT, which in a few left the potential's cell as it was.", "In our tests the cohesive energies of 22 transition metals missed by 0.4 eV per atom on average, and a compound carries its elements' errors in proportion.", "The states at the Fermi level are averaged over about 0.1 eV.", "A label such as Ru1 counts that element's sites, in the structure's order.", "The formation energy is relative to ferromagnetic fcc Ni, hcp Ru and black P (measured enthalpies usually start from red P or else from white P, which lies higher).", "Our list of phases has no other structure of this formula, so none was compared."], "caution": "Some of these results are doubtful; see the notes after them.", "structure": {"cell": {"a": 3.855, "b": 6.984, "c": 5.616}, "sites": [["Ni", "2a", 0, 0.0733, 0], ["Ru", "2a", 0, 0.3177, 0.3887], ["Ru", "2b", 0.5, 0.1647, 0.6854], ["Ru", "2b", 0.5, 0.4301, 0.0549], ["P", "2a", 0, 0.3561, 0.7964], ["P", "2b", 0.5, 0.147, 0.2771]], "relaxed_in": "r²SCAN", "before_relaxation": {"source": "a calculated one, made by putting other elements into a structure from the Materials Project or the Crystallography Open Database and relaxing it with the learned potential PET-OMat", "space_group": "Pmc2_1", "cell": {"a": 3.894, "b": 7.062, "c": 5.57}, "sites": [["Ni", "2a", 0, 0.0692, 0], ["Ru", "2a", 0, 0.3193, 0.3797], ["Ru", "2b", 0.5, 0.1653, 0.6797], ["Ru", "2b", 0.5, 0.4316, 0.0453], ["P", "2a", 0, 0.3531, 0.794], ["P", "2b", 0.5, 0.1483, 0.2649]]}}, "values": {"formation_energy_eV_per_atom": -0.417, "energy_above_hull_meV_per_atom": 112, "cohesive_energy_eV_per_atom": 5.47, "band_gap_eV": 0.0, "states_at_fermi_level_per_eV_per_atom": 0.77, "unenhanced_sommerfeld_coefficient_mJ_per_K2_per_mol_of_atoms": 1.82, "density_g_per_cm3": 9.31, "volume_Å3_per_atom": 12.6, "magnetic_order": "none", "dimensions_of_bonding": 3, "is_polar": true, "nearest_neighbours_Å": {"Ru–P": 2.24, "Ni–P": 2.28}, "neighbours": {"Ni": "5 P (1 at 2.28, 2 at 2.53 and 2 at 2.77 Å) and 6 Ru at 2.69 to 2.80 Å", "Ru1": "4 P (1 at 2.31, 1 at 2.34 and 2 at 2.35 Å), 6 Ru (2 at 2.76, 2 at 2.77 and 2 at 2.80 Å) and 2 Ni at 2.77 and 2.80 Å [RuP₄ tetrahedron, angles 96 to 116°]", "Ru2": "4 P (1 at 2.24, 1 at 2.30 and 2 at 2.43 Å), 4 Ni (2 at 2.69 and 2 at 2.75 Å) and 4 Ru (2 at 2.76, 1 at 2.78 and 1 at 2.92 Å) [RuP₄ tetrahedron, angles 100 to 118°]", "Ru3": "5 P (1 at 2.34, 2 at 2.47 and 2 at 2.79 Å) and 8 Ru at 2.77 to 2.97 Å [1 more P at 3.34 Å]", "P1": "1 Ni at 2.28 Å and 8 Ru (6 at 2.31 to 2.47 and 2 at 2.79 Å)", "P2": "5 Ru at 2.24 to 2.35 Å and 4 Ni (2 at 2.53 and 2 at 2.77 Å)"}, "shortest_distances_of_other_pairs_Å": {"Ni–Ni": 2.99}, "lowest_mixture_of_other_formulas": [{"formula": "NiRuP", "space_group": "F-43m", "share_of_atoms": 0.5, "formation_energy_eV_per_atom": -0.594, "structure_is_from": "Alexandria"}, {"formula": "Ru3P2", "space_group": "P-3m1", "share_of_atoms": 0.417, "formation_energy_eV_per_atom": -0.557, "structure_is_from": "Alexandria"}, {"formula": "Ru", "share_of_atoms": 0.083}], "energy_above_that_mixture_meV_per_atom": 112}, "notes_on_the_results": {"notes": ["In a separate calculation of its elastic constants at 0 K, a strain lowered the structure's energy, so it came out mechanically unstable. These values are for it undistorted.", "Through its 5 P, Ni shares edges with 4 Ni and 8 Ru, and corners with 4 Ni (Ni–P–Ni 134°) and 12 Ru. Through its 4 P, Ru1 shares edges with 2 Ni and 6 Ru, and corners with 6 Ni and 10 Ru (Ru–P–Ru 110 to 127°). Through its 4 P, Ru2 shares edges with 4 Ni and 4 Ru, and corners with 2 Ni and 14 Ru (Ru–P–Ru 105 to 152°). Through its 5 P, Ru3 shares edges with 2 Ni and 10 Ru, and corners with 4 Ni and 12 Ru (Ru–P–Ru 119 to 152°).", "The relaxed crystal is itself among the listed phases, one built by analogy with a form of Fe₃NiP₂.", "No lower state came from starting with parallel or opposed spins."]}, "run_times": {"relaxation_and_ground_state": ["The learned potential PET-OMat, first guess at the structure, which DFT may not use (12 atoms): 15 s on 4 vCPUs (Intel Xeon).", "r²SCAN single point, 10 runs (12 atoms): from 15 s (210 k-points, light settings) to 34 s (210 k-points, spin-polarised, light settings) on 4 vCPUs (AMD EPYC), summing to 3.7 min.", "r²SCAN single point, 5 runs (spin-polarised, light settings): from 15 s (12 atoms, 210 k-points) to 39 s (24 atoms, 5×5×5 k-mesh) on 16 vCPUs (AMD EPYC), summing to 2.3 min.", "r²SCAN relaxation (12 atoms, 240 k-points, 9 steps): 19 s on 16 vCPUs (AMD EPYC).", "r²SCAN single point with band energies (12 atoms, 280 k-points, bands at 256 k-points): 29 s on 16 vCPUs (Intel Xeon).", "Together these used 65 vCPU-minutes."]}}